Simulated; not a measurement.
{"formula": "ZrTi5Zn6", "space_group": "Immm", "property": "orbital make-up of the electronic states", "method": {"name": "r²SCAN, with Löwdin's projections of the states", "program": "our DFT code", "known_error": "In our tests on 61 crystals, our DFT code and VASP agreed within 0.05 eV on a centre and 1 point on a share nine times in ten, but another choice of orbitals often changes a share by 10 to 60% of itself, and typically moves a centre by 0.1 eV, or by 0.3 for an early metal's d and 0.7 for a metal's p."}, "notes": ["Our DFT code projects the states on free atoms' orbitals, made orthogonal by Löwdin's method, and our own script averages over energy, so counts and shares are approximate.", "A shell's centre is the mean energy of the middle 80% of its filled states, over all its element's atoms, and its marks are the means around their 10% and 90% points. Its count includes its share of the bonds, so a formally empty shell has one too.", "In our tests against measurement (in arXiv:1505.05245 and arXiv:2007.11150), r²SCAN put the d states of Zn and Cd 1.6 to 3.2 eV too high.", "Energies are from the Fermi level, and states are counted down to −17 eV. A shell may have gaps between its marks, so its centre is a mean and needn't be a level. Weight in a distant band can pull a mark far out, and the centre too.", "Densities of states are of both spins, and are converged to about 5%, except beside narrow peaks and in dips. Those at the Fermi level are averaged over about 0.1 eV, so beside a steep edge they take in its tail.", "The rest of the states lies in shells that aren't named, such as most elements' outer s, or in no orbital, as between the atoms. Most metals' empty p shells aren't projected on, so their neighbours' counts and shares take in part of that weight."], "caution": "The crystal's structure or ground state is in some doubt; see the notes after the results.", "values": {"filled_shells": {"Zr 4d": {"electrons_per_atom": 3.7, "centre_eV": -1.82, "lower_mark_eV": -5.1, "upper_mark_eV": -0.4}, "Ti 3d": {"electrons_per_atom": 3.2, "centre_eV": -1.4, "lower_mark_eV": -4.5, "upper_mark_eV": -0.3}, "Zn 3d": {"electrons_per_atom": 9.9, "centre_eV": -7.34, "lower_mark_eV": -7.6, "upper_mark_eV": -7.1}}, "states_at_the_fermi_level_per_eV_per_atom": 0.27, "mean_states_per_eV_per_atom_in_ranges_from_the_fermi_level": {"−1.5 to 0 eV": 0.81, "−0.3 to 0 eV": 0.58, "0 to 0.3 eV": 0.39, "0 to 1.5 eV": 0.95}, "shares_at_the_fermi_level_percent": {"Ti 3d": 77, "Zr 4d": 8, "Zn 3d": 1, "the rest": 14}, "states_at_the_fermi_level_per_eV_per_atom_of_its_element": {"Zr 4d": 0.26, "Ti 3d": 0.49, "Zn 3d": 0.007}}, "structure": {"cell": {"a": 4.466, "b": 6.358, "c": 13.355}, "sites": [["Zr", "2a", 0, 0, 0], ["Ti", "2d", 0.5, 0, 0.5], ["Ti", "4i", 0, 0, 0.3289], ["Ti", "4j", 0.5, 0, 0.1611], ["Zn", "4h", 0, 0.2268, 0.5], ["Zn", "8l", 0, 0.2616, 0.1708]], "relaxed_in": "r²SCAN", "starting_structure": "a calculated one from the Alexandria database"}, "ground_state": {"method": "r²SCAN", "program": "our DFT code", "energy_above_hull_meV_per_atom": 38, "magnetic_order": "antiferromagnetic"}, "notes_on_the_results": {"notes": ["Within 1.5 eV of the Fermi level the density of states, per eV and atom and averaged over about 0.1 eV, is highest (1.27) at +1.35 eV. Within 1.5 eV of the Fermi level it is lowest (0.25) at +0.05 eV.", "The remaining notes are on the crystal's structure and ground state.", "Only some starts reach its moments, and DFT often gives such a metal moments that the real one lacks, so this one's may not be real."]}, "run_times": {"this_property": ["Our DFT code, r²SCAN single point with density of states (12 atoms, 9×9×9 k-mesh, 16×16×16 k-mesh for the density of states, spin-polarised): 6.0 min on 16 vCPUs (AMD EPYC)."]}}